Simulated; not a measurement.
{"formula": "InBr3", "space_group": "C2/m", "property": "relaxed structure and ground state", "method": {"name": "optB86b-vdW", "program": "VASP 6.6.1", "in_general": "The crystal is relaxed with density functional theory in VASP, a plane-wave PAW code, using optB86b-vdW, a nonlocal van der Waals functional, with spin. DFT starts from a learned potential's guess (PET-MAD or PET-OMat) where that lies near the starting structure, and from the starting structure too where the guess goes far. A few collinear magnetic orders are tried wherever a moment survives, and the relaxation keeps the starting symmetry unless such an order lowers it. All this is at 0 K, for perfectly ordered crystals, without zero-point energy, spin–orbit coupling or a Hubbard U. VASP gives the energies, forces and stresses, and our own optimiser moves the atoms and the cell, with the stress corrected for the finite cutoff."}, "values": {"volume_Å3_per_atom": 31.23, "density_g_per_cm3": 4.71, "formation_energy_eV_per_atom": -0.826, "band_gap_eV": 2.27, "least_direct_gap_eV": 2.37, "magnetic_order": "none"}, "structure": {"cell": {"a": 6.755, "b": 11.694, "c": 6.696, "beta": 109.17}, "sites": [["In", "4g", 0, 0.1666, 0], ["Br", "4i", 0.2345, 0, 0.2495], ["Br", "8j", 0.2478, 0.172, 0.7538]], "relaxed_in": "optB86b-vdW", "starting_structure": "a measured one from the Crystallography Open Database", "before_relaxation": {"space_group": "C2/m", "cell": {"a": 6.646, "b": 11.641, "c": 6.633, "beta": 108.99}, "sites": [["In", "4g", 0, 0.1666, 0], ["Br", "4i", 0.2309, 0, 0.2462], ["Br", "8j", 0.2466, 0.1746, 0.7579]]}}, "measured": ["Measured at an unlisted temperature: a = 6.646 Å, b = 11.641 Å, c = 6.633 Å and β = 108.99° (Staffel and Meyer, Zeitschrift für anorganische und allgemeine Chemie 563, 27, 1988; COD 1539511). The relaxed volume is 3.0% larger. In the measured cell, the relaxed fractional coordinates put every atom within 0.05 Å of its measured place."], "notes_on_the_results": {"notes": ["Relaxed InBr₃: space group C2/m, 8 atoms in the primitive cell, 31.23 Å³ per atom, 4.71 g/cm³", "Neighbours: In has 6 Br at 2.71 Å [InBr₆ octahedron]. Br1 has 2 In at 2.71 Å (92° apart). Br2 has 2 In at 2.71 Å (92° apart). The shortest In–In distance is 3.90 Å.", "The strongest bonds, judged by their lengths, form layers, and the shortest contact between those is Br–Br at 3.87 Å.", "Formation energy: −0.826 eV per atom, from tetragonal In (space group I4/mmm) and solid Br₂ (space group Cmce).", "Magnetism: no moments survive from a start with parallel spins.", "Band gap (optB86b-vdW): 2.27 eV, indirect, from the zone-boundary point k = (0, 1, 0) to Γ. The least direct gap is 2.37 eV, at Γ. Here k is in the reciprocal axes of the conventional cell."]}, "run_times": {"this_calculation": ["VASP, optB86b-vdW single point (8 atoms, 3×3×3 k-mesh, spin-polarised, light settings): 90 s on 16 vCPUs (AMD EPYC).", "The learned potential PET-OMat, finite-difference Hessian to precondition DFT's relaxation, 2 runs (8 atoms): 8 to 11 s each on 4 vCPUs (AMD EPYC).", "VASP, optB86b-vdW relaxation, 2 runs (8 atoms): 4.2 min (3×3×3 k-mesh, 5 steps) and 4.2 min (100 k-points, 3 steps) on 16 vCPUs (AMD EPYC).", "VASP, optB86b-vdW single point with band energies (8 atoms, 36 k-points, bands at 79 k-points): 76 s on 16 vCPUs (AMD EPYC).", "Together these used 3.0 vCPU-hours."]}}